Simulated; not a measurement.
{"formula": "Rh5PtZn6", "space_group": "Cmmm", "property": "orbital make-up of the electronic states", "method": {"name": "r²SCAN, with Löwdin's projections of the states", "program": "our DFT code", "known_error": "In our tests on 61 crystals, our DFT code and VASP agreed within 0.05 eV on a centre and 1 point on a share nine times in ten, but another choice of orbitals often changes a share by 10 to 60% of itself, and typically moves a centre by 0.1 eV, or by 0.3 for an early metal's d and 0.7 for a metal's p."}, "notes": ["Our DFT code projects the states on free atoms' orbitals, made orthogonal by Löwdin's method, and our own script averages over energy, so counts and shares are approximate.", "A shell's centre is the mean energy of the middle 80% of its filled states, over all its element's atoms, and its marks are the means around their 10% and 90% points. Its count includes its share of the bonds, so a formally empty shell has one too.", "In our tests against measurement (in arXiv:1505.05245 and arXiv:2007.11150), r²SCAN put the d states of Zn and Cd 1.6 to 3.2 eV too high.", "Energies are from the Fermi level, and states are counted down to −12 eV, or −17 for Zn 3d. A shell may have gaps between its marks, so its centre is a mean and needn't be a level. Weight in a distant band can pull a mark far out, and the centre too.", "Densities of states are of both spins, and are converged to about 5%, except beside narrow peaks and in dips. Those at the Fermi level are averaged over about 0.1 eV, so beside a steep edge they take in its tail.", "The rest of the states lies in shells that aren't named, such as most elements' outer s, or in no orbital, as between the atoms. Most metals' empty p shells aren't projected on, so their neighbours' counts and shares take in part of that weight.", "These states are calculated without spin–orbit coupling, which would split Pt 5d."], "structure": {"cell": {"a": 4.232, "b": 12.696, "c": 5.991}, "sites": [["Rh", "2a", 0, 0, 0], ["Rh", "4i", 0, 0.3333, 0], ["Rh", "4j", 0, 0.334, 0.5], ["Pt", "2d", 0, 0, 0.5], ["Zn", "4l", 0, 0.5, 0.2454], ["Zn", "8n", 0, 0.1682, 0.2483]], "relaxed_in": "r²SCAN", "starting_structure": "a calculated one from the Alexandria database"}, "values": {"filled_shells": {"Rh 4d": {"electrons_per_atom": 8.7, "centre_eV": -1.92, "lower_mark_eV": -4.7, "upper_mark_eV": -0.5}, "Pt 5d": {"electrons_per_atom": 9.3, "centre_eV": -3.21, "lower_mark_eV": -5.9, "upper_mark_eV": -1.2}, "Zn 3d": {"electrons_per_atom": 10.0, "centre_eV": -6.76, "lower_mark_eV": -7.2, "upper_mark_eV": -5.7}}, "states_at_the_fermi_level_per_eV_per_atom": 0.4, "mean_states_per_eV_per_atom_in_ranges_from_the_fermi_level": {"−1.5 to 0 eV": 1.22, "−0.3 to 0 eV": 0.6, "0 to 0.3 eV": 0.35, "0 to 1.5 eV": 0.23}, "shares_at_the_fermi_level_percent": {"Rh 4d": 69, "Pt 5d": 5, "Zn 3d": 2, "the rest": 24}, "states_at_the_fermi_level_per_eV_per_atom_of_its_element": {"Rh 4d": 0.65, "Pt 5d": 0.25, "Zn 3d": 0.018}}, "ground_state": {"method": "r²SCAN", "program": "our DFT code", "energy_above_hull_meV_per_atom": 2, "magnetic_order": "none"}, "notes_on_the_results": {"notes": ["Within 1.5 eV of the Fermi level the density of states, per eV and atom and averaged over about 0.1 eV, is highest (1.79) at −0.70 eV. Within 1.5 eV of the Fermi level it is lowest (0.13) at +1.00 eV."]}, "run_times": {"this_property": ["Our DFT code, r²SCAN single point with density of states (12 atoms, 486 k-points, 2,816-point k-mesh for the density of states): 39 s on 16 vCPUs (AMD EPYC)."]}}